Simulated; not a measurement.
{"formula": "La6IrS5", "space_group": "C2/m", "property": "relaxed structure and formation energy", "method": {"name": "r²SCAN+rVV10", "program": "dft"}, "notes": ["A learned potential took the relaxation's first steps, and DFT finished it. No distortion of lower symmetry was looked for, except any that an order of spins or orbitals brings, so the crystal may be unstable against one.", "The values with spin–orbit coupling rest on a further run, with no atom moved. All the others leave it out.", "The hull is built from a list of measured and predicted phases of these elements, in the same method. Most of those were relaxed by a learned potential and then loosely by DFT, which in a few left the potential's cell as it was.", "In our tests the cohesive energies of 22 transition metals missed by 0.4 eV per atom on average, and a compound carries its elements' errors in proportion.", "The states at the Fermi level are averaged over about 0.1 eV.", "A label such as La1 counts that element's sites, in the structure's order.", "The formation energy is relative to double hcp La, fcc Ir and orthorhombic S₈.", "Our list of phases has no other structure of this formula, so none was compared."], "structure": {"cell": {"a": 7.247, "b": 12.508, "c": 7.22, "beta": 109.54}, "sites": [["La", "4i", 0.2457, 0, 0.7523], ["La", "8j", 0.2451, 0.1636, 0.2457], ["Ir", "2a", 0, 0, 0], ["S", "2d", 0, 0.5, 0.5], ["S", "4g", 0, 0.3336, 0], ["S", "4h", 0, 0.1705, 0.5]], "relaxed_in": "r²SCAN+rVV10", "before_relaxation": {"source": "a calculated one from the Alexandria database", "space_group": "C2/m", "cell": {"a": 7.262, "b": 12.541, "c": 7.234, "beta": 109.48}, "sites": [["La", "4i", 0.2465, 0, 0.7518], ["La", "8j", 0.2464, 0.1645, 0.2467], ["Ir", "2a", 0, 0, 0], ["S", "2d", 0, 0.5, 0.5], ["S", "4g", 0, 0.3337, 0], ["S", "4h", 0, 0.17, 0.5]]}}, "values": {"formation_energy_eV_per_atom": -2.17, "energy_above_hull_meV_per_atom": 10, "cohesive_energy_eV_per_atom": 6.2, "band_gap_eV": 0.0, "states_at_fermi_level_per_eV_per_atom": 0.61, "unenhanced_sommerfeld_coefficient_mJ_per_K2_per_mol_of_atoms": 1.45, "density_g_per_cm3": 6.39, "volume_Å3_per_atom": 25.7, "magnetic_order": "none", "formation_energy_with_spin_orbit_eV_per_atom": -2.165, "band_gap_with_spin_orbit_eV": 0.0, "states_at_fermi_level_with_spin_orbit_per_eV_per_atom": 0.6, "dimensions_of_bonding": 3, "is_polar": false, "nearest_neighbours_Å": {"La–Ir": 2.9, "La–S": 2.95}, "neighbours": {"La1": "1 Ir at 2.91 Å and 5 S (2 at 2.95, 2 at 2.98 and 1 at 2.99 Å)", "La2": "1 Ir at 2.90 Å and 5 S (3 at 2.95, 1 at 2.96 and 1 at 2.97 Å)", "Ir": "6 La (4 at 2.90 and 2 at 2.91 Å) [octahedron]", "S1": "6 La (4 at 2.95 and 2 at 2.99 Å)", "S2": "6 La (4 at 2.95 and 2 at 2.96 Å)", "S3": "6 La (2 at 2.95, 2 at 2.97 and 2 at 2.98 Å)"}, "lowest_mixture_of_other_formulas": [{"formula": "LaS", "space_group": "Fm-3m", "share_of_atoms": 0.833, "formation_energy_eV_per_atom": -2.466, "structure_is_from": "the Materials Project"}, {"formula": "LaIr", "space_group": "P6_3/mmc", "share_of_atoms": 0.167, "formation_energy_eV_per_atom": -0.748, "structure_is_from": "Alexandria"}], "energy_above_that_mixture_meV_per_atom": 10}, "notes_on_the_results": {"notes": ["Through its 5 S, each La shares edges with 8 La, and corners with 9 La (La–S–La 88 to 180°). That count leaves out Ir.", "The relaxed crystal is itself among the listed phases, one from Alexandria.", "No lower state came from starting with parallel or opposed spins. The first, coarse run had moments, which died in the relaxation."], "on_the_method": {"known_error": "On compounds with a large volume per atom in our tests, it missed measured formation enthalpies by 0.06 eV per atom and volumes by 1.7% on average. Its competing phases and elements may have used any of our builds. Put on one zero, their energies agreed within 0.13 meV per atom in nine of ten, but about one magnetic run in fifty ended in another state."}}, "run_times": {"relaxation_and_ground_state": ["The learned potential PET-MAD, first guess at the structure, which DFT may not use (12 atoms): 19 s on 4 vCPUs (AMD EPYC).", "r²SCAN+rVV10 single point (12 atoms, 32 k-points, spin-polarised): 18 s on 4 vCPUs (AMD EPYC).", "r²SCAN+rVV10 single point, 12 runs: from 7 s (12 atoms, 120 k-points, light settings) to 30 s (24 atoms, 75 k-points, spin-polarised, light settings) on 16 vCPUs (AMD EPYC), summing to 3.1 min.", "r²SCAN+rVV10 relaxation, 2 runs (12 atoms, 5×5×5 k-mesh, spin-polarised, 5 steps): 26 to 28 s each on 16 vCPUs (AMD EPYC).", "r²SCAN+rVV10 single point with band energies (12 atoms, 160 k-points, bands at 241 k-points): 21 s on 16 vCPUs (AMD EPYC).", "r²SCAN+rVV10 single point with density of states (12 atoms, 4×4×4 k-mesh, 8×8×8 k-mesh for the density of states): 12 s on 16 vCPUs (AMD EPYC).", "r²SCAN+rVV10+SOC single point with density of states (12 atoms, 4×4×4 k-mesh, 8×8×8 k-mesh for the density of states): 54 s on 16 vCPUs (AMD EPYC).", "Together these used 90 vCPU-minutes."]}}